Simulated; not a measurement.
{"formula": "Sc(TeO3)F", "space_group": "Pnna", "property": "point defect", "of": {"defect": "Zr on Sc's site", "site": ["Sc", "4c", 0.25, 0, 0.1776]}, "method": {"name": "r²SCAN supercell at one k-point, searched from several starting structures in PBEsol, corrected for its size, and set against HSE06's band edges", "program": "VASP 6.6.1, with our DFT code for the band edges and the permittivity, and pydefect 0.10.1 for the correction"}, "notes": ["Where Zr has a partly filled d or f shell, its levels are less sure, since r²SCAN misplaces such a shell.", "The remaining notes are on the crystal's structure and ground state.", "The gap in r²SCAN is typically 20 to 30% too narrow, by our tests."], "caution": "Some of these results are doubtful; see the notes after them.", "values": {"host_band_gap_eV": 4.59, "stable_charges": [1, 0, -1], "transition_levels": [{"charges": "+1/0", "above_valence_band_eV": 3.27, "below_conduction_band_eV": 1.33, "kind": "electron localised at the defect"}, {"charges": "0/-1", "above_valence_band_eV": null, "below_conduction_band_eV": null}], "formation_energy_with_fermi_level_at_valence_band_top_eV": {"+1": -2.0, "0": 1.26, "-1": 5.0}, "formation_energy_with_fermi_level_in_mid_gap_eV": 0.3, "growth_for_these_energies": {"favours_the_defect": "most", "chemical_potentials_from_elements_at_0_K_eV": {"Zr": -7.97, "Sc": -7.51}, "in_equilibrium_with": ["elemental Te", "solid ScF₃ from the Materials Project", "solid ZrO₂ from the Materials Project", "solid ZrTe₃O₈ from the Materials Project"]}, "unpaired_electrons": {"+1": 0, "0": 1, "-1": 0}, "capture_of_a_carrier": {"charge_before": 0, "captures": "hole", "zero_phonon_line_eV": 3.27, "relaxation_energy_eV": 2.07, "mean_phonon_energy_meV": 43, "huang_rhys_factor": 48.3, "classical_barrier_to_nonradiative_capture_eV": 0.17, "emission_peak_if_radiative_eV": 1.2, "emission_width_at_300_K_eV": 0.85}}, "structure": {"cell": {"a": 5.796, "b": 22.125, "c": 5.538}, "sites": [["Sc", "4c", 0.25, 0, 0.1776], ["Sc", "4d", 0.072, 0.25, 0.25], ["Te", "8e", 0.2067, 0.6076, 0.8046], ["O", "8e", 0.0455, 0.1606, 0.3508], ["O", "8e", 0.0561, 0.5505, 0.5948], ["O", "8e", 0.1367, 0.5608, 0.0749], ["F", "8e", 0.1849, 0.7315, 0.5019]], "relaxed_in": "r²SCAN", "starting_structure": "a measured one from the Crystallography Open Database"}, "ground_state": {"method": "r²SCAN", "program": "our DFT code", "energy_above_hull_meV_per_atom": 0, "magnetic_order": "none"}, "notes_on_the_results": {"notes": ["Charges from +1 to −1 were calculated, in a supercell of 192 atoms whose images lie 11.6 Å apart. There, at one mean-value k-point, away from Γ, VASP relaxed twelve defect structures with PBEsol, and then, with r²SCAN, the best at each charge that the defect held. A relaxation stops, often at its first step in the second functional, once it is predicted to gain under 4 meV more in the first or 8 meV in the second, and that gain is counted. One that runs out of steps may have up to 50 meV left. The size correction (after Kumagai and Oba) uses a static permittivity taken as 11.1 to 14.3 by axis. In our DFT code's perturbation theory with r²SCAN a polar vibration is too near zero in frequency to fix the permittivity, and that vibration is taken as real and very soft. Of two sites it is on the one that is lowest at a charge of +1, by 0.56 eV in PBEsol. Its other charges were started only there, and on another site its levels may differ.", "Aligned by the mean electrostatic potential, HSE06's valence-band top lies 0.50 eV below r²SCAN's, and its conduction-band bottom 0.38 eV above r²SCAN's, whose gap is 3.72 eV with the supercell's settings. These values leave out spin–orbit coupling, which narrows the ground state's gap by 0.02 eV. Unless it is said below, a deep level stays put while those edges move, so its depth changes by that edge's shift.", "At the level (+1/0) the electron is localised on a single Te (one with 3 O neighbours). Its energy is taken from the orbital that it fills, in the distorted cell with that orbital empty, since r²SCAN would spread it out, and moves with the conduction-band bottom from r²SCAN to HSE06. The level (0/−1) isn't settled, since if the localised electron comes out too deep, it comes out too near the conduction band. The crossing (+1/−1) doesn't depend on that, and lies 3.50 eV above the valence-band top.", "At a charge of +1, it has 6 O at 2.03 to 2.17 Å, where Sc had 6 O at 2.03 to 2.19 Å. At a charge of −1, it has 6 O at 1.96 to 2.24 Å, where Sc had 6 O at 2.03 to 2.19 Å. At a charge of 0 the defect has the localised electron. 52% of its orbital is on one Te, with 27% in all on three O nearby. The Te's 3 bonds to O, of 1.86 to 1.92 Å, lengthen by between 0.01 and 0.64 Å. The Te moves 0.41 Å relative to those neighbours. Another bond of 2.55 Å, between one O and one Te, shortens by 0.61 Å.", "At a charge of 0 the defect can capture a hole from the valence-band top, which frees 3.27 eV. The atoms then move, by 6.2 amu^½ Å in mass-weighted distance, and give 2.07 eV to phonons, so the emission peaks at 1.20 eV. Of that relaxation, 0.23 eV is the correction for the cell's size, mostly for the ions' polarisation beyond it. The motion and its forces are only those within the cell. By the forces that set off that motion, the phonons' mean energy is 43 meV, and so the Huang–Rhys factor is 48. That makes the band 0.70 eV wide at half its height in the cold, and 0.85 eV at 300 K. The two states' parabolas cross 0.17 eV up, which is the classical barrier to capture without light. Any error in HSE06's gap passes into these energies. Stiff modes rule the phonons' mean energy, so the Huang–Rhys factor is a lower bound. This isn't the light of a transition within Zr's own d or f shells, which wasn't calculated. The hole is taken from its band's edge, though by this method it first traps itself in this crystal, by 0.59 eV, which would lower the zero-phonon line by as much. In our tests in GaN, this method's emission peaks were 0.15 to 0.9 eV too low.", "By this method an electron also traps itself in the perfect crystal, by 0.76 eV, so no more than the rest of its depth binds it to the defect.", "These numbers aren't settled, and are only for information. Counted from the valence-band top, the runs put the level (0/−1) at 3.74 eV.", "F₂ and O₂ are taken as no richer than at 1000 K and 1 bar, and all else is at 0 K. With the Fermi level less than 2.00 eV above the valence-band top its energy is below zero, so it would form until it had pushed the Fermi level back.", "The charge 0 is stable by only 0.24 eV, which is within this method's error, so it may not be stable at all. Each charge's spin was chosen at a k-point that splits degenerate levels, and in PBEsol unless another came close there, so a higher one may be the true one. Only the nearest neighbours are listed, so longer bonds may be left out. HSE06 often makes so wide a gap too narrow, by a few tenths of an eV or, in the widest, by over 2 eV, so levels may lie further from one edge or both than is given, and one just inside the true gap may be missed. The edges' error also passes into the formation energies of charged states, and of those with a shallow or localised carrier."], "on_the_method": {"known_error": "Twenty donors' levels were 0.15 eV from measured ones on average, but the seven deeper than 0.1 eV were 0.4 off and the worst 1.4; formation energies were 0.5 eV off for Schottky and Frenkel pairs, nearly all in halides, and a like calculation of neutral oxygen vacancies was 0.8 eV off."}}, "run_times": {"this_property": ["Our DFT code, r²SCAN single point (48 atoms, 18 k-points): 24 s on 4 vCPUs (Intel Xeon).", "Our DFT code, HSE06 single point with band energies (48 atoms, 12 k-points, bands at 1 k-point): 3.4 min on 32 vCPUs (Intel Xeon).", "Our DFT code, r²SCAN single point with band energies (48 atoms, 30 k-points, bands at 4 k-points): 24 s on 16 vCPUs (Intel Xeon).", "Our DFT code, r²SCAN DFPT Γ-point phonons, permittivity and Born charges with their ground state (48 atoms, 18 k-points, further k-points of its own for the field's response): 3.6 min on 16 vCPUs (AMD EPYC).", "pydefect, finite-size charge corrections, 19 runs: 2 to 6 s each on 4 vCPUs, summing to 61 s.", "Its runs, timed or not, include those on the perfect crystal, and any on an element, but not those behind its hull of competing phases."]}}